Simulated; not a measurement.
{"formula": "Tl4SrMn3F12", "space_group": "Im-3m", "property": "surface energy and band edges", "of": {"face": "(1 0 0)", "terminations": ["SrMn3F8, with F at 2.03 Å beneath it as cut", "F, with Tl4F2 at 0.14 Å beneath it as cut"]}, "method": {"name": "r²SCAN+U (U = 1.7 eV on Mn) on a slab, with HSE06 for the band edges that are marked so", "program": "dft", "known_error": "Magnets with a gap are untested, and on ten faces of other crystals ionisation energies were on average 0.8 eV too low in r²SCAN and 0.4 eV off in HSE06, and up to 1.7 and 1.1 too low. No slab in those tests had a U."}, "notes": ["The slab was started in the crystal's magnetic order, and no other was tried at the face.", "The moments are sizes, for each element's outermost atoms, however deep those lie. Each is within a sphere whose radius is about 0.4 of its atom's shortest bond, so a change in that bond at the face changes the value by that alone.", "The cut breaks 21.0 Tl–F (3.08 to 3.09 Å), 3.9 Mn–F (2.04 to 2.18 Å) and 1.3 Sr–F (2.32 Å) bonds per nm², for the two new faces together.", "The slab's two sides differ, so its energy and stress are their means, and any pair of numbers is in the order of the terminations.", "With a U, the d or f electrons at a face may have several states, and no other was sought.", "The slab is bare and stoichiometric. A learned potential (PET-OMat) chose its cut and starting positions, from which r²SCAN+U relaxed it, with its middle held. A reconstruction may have been missed.", "The remaining notes are on the crystal's structure and ground state.", "In our tests on five chlorides and bromides, the gap in r²SCAN with a U was up to 1.5 eV too narrow. We have tested no fluoride, whose gap may be several eV too narrow.", "With spin–orbit coupling a gap in r²SCAN+U is usually too narrow, so it needn't be nearer the real one than the gap without.", "r²SCAN+U can choose the wrong magnetic order, or give one to a crystal that really has none."], "caution": "The crystal's structure or ground state is in some doubt; see the notes after the results.", "structure": {"cell": {"a": 8.719}, "sites": [["Tl", "8c", 0.25, 0.25, 0.25], ["Sr", "2a", 0, 0, 0], ["Mn", "6b", 0, 0.5, 0.5], ["F", "12d", 0.25, 0, 0.5], ["F", "12e", 0.2666, 0, 0]], "relaxed_in": "r²SCAN+U (U = 1.7 eV on Mn)", "starting_structure": "a calculated one from the Alexandria database", "slab": {"atoms": 120, "thickness_A": 26.2, "surface_cell": {"a": 8.72, "b": 8.72, "gamma": 90.0}}}, "values": {"mean_surface_energy_J_per_m2": 0.31, "ionisation_energy_eV": [4.39, 4.79], "electron_affinity_eV": [1.77, 2.17], "ionisation_energy_hse06_eV": [5.12, 5.45], "electron_affinity_hse06_eV": [1.52, 1.85], "mean_tensile_surface_stress_averaged_over_directions_N_per_m": 0.9, "outer_atoms_move_out_from_slab_middle_A": [{"Sr": 0.2, "Mn": {"least": -0.2, "greatest": -0.09}, "F": {"least": -0.14, "greatest": 0.04}}, {"F": -0.01}], "moment_within_spheres_of_topmost_atoms_μB": [{"Mn": 4.12}, {"Mn": 4.2}], "their_moment_within_spheres_in_the_crystal_μB": [{"Mn": 4.17}, {"Mn": 4.17}]}, "ground_state": {"method": "r²SCAN+U", "program": "dft", "energy_above_hull_meV_per_atom": 44, "magnetic_order": "antiferromagnetic"}, "notes_on_the_results": {"notes": ["The values leave out spin–orbit coupling, which takes the crystal's gap from 2.61 to 2.39 eV, and can move both band edges.", "Another cut of this face gives 0.35 J/m².", "The remaining notes are on the crystal's structure and ground state.", "The ground state's band edges weren't searched for again with spin–orbit coupling, so its gap with that may be too wide."]}, "run_times": {"this_property": ["The learned potential PET-OMat, first guess at the structure, which DFT may not use (40 atoms): 11 s on 4 vCPUs (AMD EPYC).", "The learned potential PET-OMat, screening and relaxations of candidate slabs, 5 runs: from 9 s (at most 96 atoms) to 6.5 min (at most 200 atoms, 6 faces) on 16 vCPUs, summing to 17 min.", "r²SCAN+U single point, 7 runs (spin-polarised, cell with vacuum): from 2.1 min (80 atoms, 4 k-points) to 8.2 min (80 atoms, 9 k-points) on 16 vCPUs, summing to 33 min.", "r²SCAN+U single point, 3 runs (40 atoms, spin-polarised): from 48 s (3×3×3 k-mesh) to 2.2 min (27 k-points) on 4 vCPUs, summing to 4.3 min.", "r²SCAN+U single point, 10 runs (spin-polarised, cell with vacuum): from 5.5 min (120 atoms, 6 k-points) to 94 min (240 atoms, 3 k-points) on 32 vCPUs, summing to 4.5 h.", "r²SCAN+U relaxation in a fixed cell, 3 runs (80 atoms, 4 k-points, spin-polarised, cell with vacuum): from 17 min (6 steps) to 32 min (11 steps) on 16 vCPUs, summing to 76 min.", "r²SCAN+U relaxation in a fixed cell, 5 runs (spin-polarised, cell with vacuum): from 8.8 min (120 atoms, 4 k-points, 5 steps) to 2.6 h (240 atoms, 2 k-points, 14 steps) on 32 vCPUs, summing to 5.0 h.", "r²SCAN+U single point with band energies, 3 runs (120 atoms, spin-polarised, cell with vacuum): from 18 min to 23 min (both of those: 9 k-points, bands at 20 k-points) on 32 vCPUs (AMD EPYC), summing to 59 min.", "r²SCAN+U single point with band energies (40 atoms, 3×3×3 k-mesh, bands at 1 k-point, spin-polarised): 24 s on 16 vCPUs (AMD EPYC).", "HSE06 single point (40 atoms, 2×2×2 k-mesh, spin-polarised): 6.1 min on 16 vCPUs (AMD EPYC).", "HSE06 single point, 2 runs (80 atoms, spin-polarised, cell with vacuum): 32 min (2 k-points) and 44 min (4 k-points) on 32 vCPUs.", "HSE06 single point, unfinished (80 atoms, 4 k-points, spin-polarised, cell with vacuum): 14 h on 32 vCPUs (AMD EPYC).", "r²SCAN+U single point, out of memory, 2 runs (240 atoms, 14 k-points, spin-polarised, cell with vacuum): 23 to 48 s each on 32 vCPUs.", "r²SCAN+U single point with band energies, out of memory (240 atoms, 3 k-points, bands at 10 k-points, spin-polarised, cell with vacuum): 27 min on 32 vCPUs (Intel Xeon).", "HSE06 single point, out of memory (160 atoms, 2 k-points, spin-polarised, cell with vacuum): 36 s on 16 vCPUs (AMD EPYC).", "Together these used 884 vCPU-hours.", "These runs were for 6 cuts of its faces together."]}}